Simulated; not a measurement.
{"formula": "GaN", "crystal": "GaN", "space_group": "P6_3mc", "property": "how much a point defect lowers the lattice thermal conductivity", "of": {"defect": "Hf on Ga's site", "site": "2b (0.3333, 0.6667, 0)", "charge": 1, "unpaired_electrons": 0, "guest's_distance_from_that_site_in_r²SCAN_Å": 0.04, "masses_amu": {"Hf": 178.5, "Ga": 69.7}, "1e20_per_cm3_as_percent_of_the_atoms": 0.11}, "series": ["Defects on Ga's site in GaN, at a charge of +1, as scatterers of heat", "Hf on Ga's site in GaN, at each charge, as a scatterer of heat", "Hf on Ga's site in different crystals, at a charge of +1, as a scatterer of heat"], "method": {"programs": "VASP 6.6.1 for the forces, phono3py 4.13 for three-phonon scattering and the Boltzmann equation, FourPhonon 1.3 for four-phonon scattering, and our own scripts for the sum over the three lowest branches, isotope scattering (by Tamura's formula), relaxations, force constants and T-matrix", "steps": ["The defect's spin and starting structure were taken from a separate search of ours in VASP, among several structures. By that search's energies in r²SCAN, set against HSE06's band edges, this is its stable charge for Fermi levels from 0 to 3.19 eV above the valence-band top, in a gap of 3.21 eV.", "It was relaxed in r²SCAN in supercells of 72 and 192 sites, and from r²SCAN's structure in HSE06 and in PBEsol in 72, each at that method's own lattice constants, in a uniform background charge. Since one k-point can distort a defect in the small supercell, r²SCAN relaxed it there with 3 symmetric ones, and the force that one alone then leaves was taken out of the other two methods' relaxations. Its distances and stretching constants are given for the large supercell in r²SCAN, and for the small one in the other two.", "In each of those, force constants were calculated for the guest and its first neighbours, and for any far-moved or spin-bearing atoms and their neighbours, by moves of ±0.02 Å, with symmetry used for equivalent atoms. In r²SCAN's small supercell that was done for the nearest 18 atoms, out to about the second neighbours, and every method takes the outer ones' part from there. HSE06 and PBEsol take the change from the small supercell to the large one from r²SCAN. Further out, to about 9 Å, the change in the force constants comes from the defect's strain and the pure crystal's third-order constants.", "Each phonon's rate of scattering is the T-matrix's, which holds to all orders for one defect in an endless crystal (after Mingo and others, 2010). It's averaged over the defect's orientations, multiplied by the concentration, and added to the phonon's other rates. A rate that is given for a frequency is a weighted mean over the phonons within about 12% of it, each scaled to it as the fourth power (or within about 20% and as the square, for the pure crystal's). So near a sharp resonance it can be far from the rate at that very frequency. Mass and bonds interfere, so their separate parts don't add up to the whole. A resonance here is a frequency at which one scattering channel's phase shift rises through an odd multiple of π/2, where that channel scatters as strongly as it can. It may be sharp or very broad, and is counted only if the shift goes on by at least 0.1π before it falls back. The shifts are found with the crystal's spectrum smoothed over about 0.2% of its highest frequency, so a resonance that needs a sharper feature of that spectrum, such as a flat band's edge, isn't counted. In 200 tests on coarser grids of frequencies and wavevectors, 96% gave the same result within 3%. In the others the lowest resonance moved by up to 60%, or was found on only one grid.", "The pure crystal was relaxed in each method, at 0 K and with no thermal expansion. HSE06's was relaxed in r²SCAN with the hybrid's change in the forces and stress added, as found in a supercell of 72 atoms.", "Its harmonic force constants come from moving each atom by ±0.02 Å, in r²SCAN in a supercell of 192 atoms. HSE06's and PBEsol's are those, plus the method's own difference from r²SCAN in 72 atoms. Each supercell has one k-point, away from Γ, and a cutoff of 420 eV. The dipoles' long-range part has VASP's Born charges in PBEsol, and the electronic permittivity in r²SCAN from our DFT code. It's multiplied by 1.05 in HSE06 and 0.91 in PBEsol, as fitted to their distant force constants.", "Its third- and fourth-order constants were fitted to the forces in small, randomly shaken supercells, in r²SCAN and in PBEsol. HSE06 has no fit of its own. It takes r²SCAN's, with the third order multiplied by 0.99, the ratio of the two methods' cubic forces in one shaken supercell.", "The conductivity is the lattice's alone, with three-phonon, four-phonon and natural isotope scattering, and is a mean over directions unless one is named. Relaxation times were summed over a mesh of 10,935 wavevectors, except in the three lowest branches, which our own script summed over 6,000 distinct ones that crowd towards Γ. There the three- and four-phonon rates are interpolated, with the three-phonon ones near Γ calculated on meshes two and four times as fine. For longer waves than were calculated, both are taken to fall as the square of the frequency. What the full solution of the Boltzmann equation adds to the relaxation times' result was taken from a mesh of 2,025 wavevectors, and the tunnelling between branches was added."], "known_error": "This method missed our pass mark against measurements at 300 K. For 11 impurities that give few free carriers, r²SCAN's added thermal resistivity is typically off by a factor of 1.6, either way, where the mark was 1.5. The worst three are off by 2.5 to 3, and the conductivity itself typically by 22%. Of 21 pairs of their samples that differ clearly, 15 are in the right order. A twelfth impurity gave no result. It's much worse for dopants that give free carriers. For five in Si, 3C-SiC and GaN, the measured added resistivity is typically four times r²SCAN's, and can be far more, probably because the carriers' own scattering is left out. So these values aren't those of a crystal with that many free carriers. The change in the force constants is cut off beyond the nearest atoms, in every method alike. Against r²SCAN's own forces for a frozen sound wave, on ten dopants, that put the bonds' part of the scattering off by about 10% in the middle of the acoustic band, and by a typical factor of 1.5 (2.7 at worst) at the lowest frequencies tested, either way. Against published calculations of 12 defects, r²SCAN's added resistivity is within 40% for nine. For three shallow dopants it's about two to four times smaller than theirs, which we haven't explained."}, "results": {"r²SCAN": {"mean_conductivity_at_300_K_without_free_carriers_W_per_m_K": {"pure": 236, "1e17 per cm³": 236, "1e18 per cm³": 230, "1e19 per cm³": 194, "1e20 per cm³": 103, "1e21 per cm³": 32.7}, "defects_per_cm3_that_lower_it_by": {"a tenth": 4.6e+18, "half": 7e+19}, "with_1e20_defects_per_cm3": {"fall_at_300_K_percent": 56, "added_thermal_resistivity_at_300_K_m_K_per_kW": 5.5, "conductivity_at_300_K_with_part_of_the_scattering_W_per_m_K": {"the change of mass alone": 114, "the change of the bonds alone": 171}, "other_conductivities_W_per_m_K": {"across c, at 300 K": {"pure": 234, "with_defects": 103}, "along c, at 300 K": {"pure": 241, "with_defects": 103}, "at 200 K": {"pure": 388, "with_defects": 136}, "at 400 K": {"pure": 169, "with_defects": 84.2}, "at 600 K": {"pure": 106, "with_defects": 62.5}, "with boundaries that limit free paths to 20 nm, at 300 K": {"pure": 21.3, "with_defects": 16.8}, "with boundaries that limit free paths to 100 nm, at 300 K": {"pure": 61.5, "with_defects": 36.7}, "with boundaries that limit free paths to 1000 nm, at 300 K": {"pure": 147, "with_defects": 63.5}}, "below_which_half_of_the_heat_is_carried_by_relaxation_times_at_300_K": {"frequency_THz": {"pure": 3.5}, "free_path_nm": {"pure": 350}}, "mean_scattering_rates_of_phonons_at_300_K_per_ns": {"1 THz": {"by_the_defects": 0.2, "by_their_mass_alone": 0.12, "by_their_bonds_alone": 0.066, "in_the_pure_crystal": 1.3}, "1.5 THz": {"by_the_defects": 1.3, "by_their_mass_alone": 0.77, "by_their_bonds_alone": 0.34, "in_the_pure_crystal": 2.2}, "2 THz": {"by_the_defects": 6.0, "by_their_mass_alone": 3.4, "by_their_bonds_alone": 1.1, "in_the_pure_crystal": 3.9}, "3 THz": {"by_the_defects": 120, "by_their_mass_alone": 61, "by_their_bonds_alone": 6.5, "in_the_pure_crystal": 12}, "4 THz": {"by_the_defects": 81, "by_their_mass_alone": 83, "by_their_bonds_alone": 27, "in_the_pure_crystal": 30}, "6 THz": {"by_the_defects": 34, "by_their_mass_alone": 32, "by_their_bonds_alone": 12, "in_the_pure_crystal": 27}}}, "lowest_resonance": {"frequency_THz": 3.1}, "the_guest's_neighbours": [{"to": "3 N", "distance_Å": 2.03, "stretching_constant_eV_per_Å2": 15.4}, {"to": "1 N", "distance_Å": 2.04, "stretching_constant_eV_per_Å2": 14.3}], "Ga's_neighbours_in_the_pure_crystal": [{"to": "4 N", "distance_Å": 1.95, "stretching_constant_eV_per_Å2": 8.2}], "principal_stiffnesses_against_moving_that_atom_alone_eV_per_Å2": {"Hf": [27.2, 31.7, 31.7], "Ga in the pure crystal": [18.7, 19.2, 19.2]}}, "HSE06": {"mean_conductivity_at_300_K_without_free_carriers_W_per_m_K": {"pure": 234, "1e17 per cm³": 234, "1e18 per cm³": 228, "1e19 per cm³": 193, "1e20 per cm³": 104, "1e21 per cm³": 34.0}, "defects_per_cm3_that_lower_it_by": {"a tenth": 4.7e+18, "half": 7.4e+19}, "with_1e20_defects_per_cm3": {"fall_at_300_K_percent": 56, "added_thermal_resistivity_at_300_K_m_K_per_kW": 5.3, "conductivity_at_300_K_with_part_of_the_scattering_W_per_m_K": {"the change of mass alone": 116, "the change of the bonds alone": 171}, "other_conductivities_W_per_m_K": {"across c, at 300 K": {"pure": 235, "with_defects": 105}, "along c, at 300 K": {"pure": 234, "with_defects": 103}, "at 200 K": {"pure": 390, "with_defects": 140}, "at 400 K": {"pure": 167, "with_defects": 84.6}, "at 600 K": {"pure": 104, "with_defects": 62.2}, "with boundaries that limit free paths to 20 nm, at 300 K": {"pure": 21.5, "with_defects": 16.9}, "with boundaries that limit free paths to 100 nm, at 300 K": {"pure": 60.9, "with_defects": 36.4}, "with boundaries that limit free paths to 1000 nm, at 300 K": {"pure": 144, "with_defects": 62.6}}, "below_which_half_of_the_heat_is_carried_by_relaxation_times_at_300_K": {"frequency_THz": {"pure": 3.4}, "free_path_nm": {"pure": 370}}, "mean_scattering_rates_of_phonons_at_300_K_per_ns": {"1 THz": {"by_the_defects": 0.2, "by_their_mass_alone": 0.12, "by_their_bonds_alone": 0.067, "in_the_pure_crystal": 1.2}, "1.5 THz": {"by_the_defects": 1.2, "by_their_mass_alone": 0.73, "by_their_bonds_alone": 0.35, "in_the_pure_crystal": 2.1}, "2 THz": {"by_the_defects": 5.9, "by_their_mass_alone": 3.2, "by_their_bonds_alone": 1.1, "in_the_pure_crystal": 3.9}, "3 THz": {"by_the_defects": 120, "by_their_mass_alone": 56, "by_their_bonds_alone": 6.5, "in_the_pure_crystal": 12}, "4 THz": {"by_the_defects": 88, "by_their_mass_alone": 93, "by_their_bonds_alone": 28, "in_the_pure_crystal": 30}, "6 THz": {"by_the_defects": 35, "by_their_mass_alone": 33, "by_their_bonds_alone": 13, "in_the_pure_crystal": 29}}}, "lowest_resonance": {"frequency_THz": 3.1}, "the_guest's_neighbours": [{"to": "3 N", "distance_Å": 2.02, "stretching_constant_eV_per_Å2": 15.8}, {"to": "1 N", "distance_Å": 2.04, "stretching_constant_eV_per_Å2": 14.2}], "Ga's_neighbours_in_the_pure_crystal": [{"to": "3 N", "distance_Å": 1.94, "stretching_constant_eV_per_Å2": 8.1}, {"to": "1 N", "distance_Å": 1.95, "stretching_constant_eV_per_Å2": 7.6}], "principal_stiffnesses_against_moving_that_atom_alone_eV_per_Å2": {"Hf": [27.5, 32.3, 32.3], "Ga in the pure crystal": [18.4, 19.4, 19.4]}}, "PBEsol": {"mean_conductivity_at_300_K_without_free_carriers_W_per_m_K": {"pure": 221, "1e17 per cm³": 220, "1e18 per cm³": 215, "1e19 per cm³": 183, "1e20 per cm³": 98.2, "1e21 per cm³": 31.6}, "defects_per_cm3_that_lower_it_by": {"a tenth": 4.8e+18, "half": 7.4e+19}, "with_1e20_defects_per_cm3": {"fall_at_300_K_percent": 56, "added_thermal_resistivity_at_300_K_m_K_per_kW": 5.7, "conductivity_at_300_K_with_part_of_the_scattering_W_per_m_K": {"the change of mass alone": 110, "the change of the bonds alone": 161}, "other_conductivities_W_per_m_K": {"across c, at 300 K": {"pure": 220, "with_defects": 98.3}, "along c, at 300 K": {"pure": 223, "with_defects": 98.0}, "at 200 K": {"pure": 367, "with_defects": 131}, "at 400 K": {"pure": 157, "with_defects": 79.9}, "at 600 K": {"pure": 97.0, "with_defects": 58.6}, "with boundaries that limit free paths to 20 nm, at 300 K": {"pure": 20.6, "with_defects": 16.3}, "with boundaries that limit free paths to 100 nm, at 300 K": {"pure": 58.6, "with_defects": 35.2}, "with boundaries that limit free paths to 1000 nm, at 300 K": {"pure": 138, "with_defects": 60.6}}, "below_which_half_of_the_heat_is_carried_by_relaxation_times_at_300_K": {"frequency_THz": {"pure": 3.4}, "free_path_nm": {"pure": 350}}, "mean_scattering_rates_of_phonons_at_300_K_per_ns": {"1 THz": {"by_the_defects": 0.22, "by_their_mass_alone": 0.14, "by_their_bonds_alone": 0.077, "in_the_pure_crystal": 1.3}, "1.5 THz": {"by_the_defects": 1.4, "by_their_mass_alone": 0.85, "by_their_bonds_alone": 0.39, "in_the_pure_crystal": 2.4}, "2 THz": {"by_the_defects": 7.1, "by_their_mass_alone": 3.8, "by_their_bonds_alone": 1.3, "in_the_pure_crystal": 4.1}, "3 THz": {"by_the_defects": 130, "by_their_mass_alone": 75, "by_their_bonds_alone": 7.9, "in_the_pure_crystal": 13}, "4 THz": {"by_the_defects": 67, "by_their_mass_alone": 66, "by_their_bonds_alone": 29, "in_the_pure_crystal": 33}, "6 THz": {"by_the_defects": 32, "by_their_mass_alone": 30, "by_their_bonds_alone": 12, "in_the_pure_crystal": 29}}}, "lowest_resonance": {"frequency_THz": 3.0}, "the_guest's_neighbours": [{"to": "3 N", "distance_Å": 2.03, "stretching_constant_eV_per_Å2": 15.5}, {"to": "1 N", "distance_Å": 2.04, "stretching_constant_eV_per_Å2": 14.2}], "Ga's_neighbours_in_the_pure_crystal": [{"to": "4 N", "distance_Å": 1.95, "stretching_constant_eV_per_Å2": 7.9}], "principal_stiffnesses_against_moving_that_atom_alone_eV_per_Å2": {"Hf": [26.6, 30.8, 30.8], "Ga in the pure crystal": [17.7, 18.4, 18.4]}}}, "agreement": "At 300 K, 1e20 of these defects per cm³ lower the mean conductivity by 56% in r²SCAN, 56% in HSE06 and 56% in PBEsol. So the methods agree closely on the added resistivity, whose largest value is 1.06 times the smallest. Beside that of the Ga that it replaces, the guest's mean stiffness is 58% higher in r²SCAN, 61% higher in HSE06 and 62% higher in PBEsol. In every method the change of mass alone scatters more than that of the bonds. The lowest resonance is at 3.1 THz in r²SCAN, 3.1 THz in HSE06 and 3.0 THz in PBEsol.", "structure": {"host": {"cell_in_Å": {"r²SCAN": {"a": 3.189, "c": 5.193}, "HSE06": {"a": 3.184, "c": 5.18}, "PBEsol": {"a": 3.181, "c": 5.182}}, "sites_in_r²SCAN": [["Ga", "2b", 0.3333, 0.6667, 0.0], ["N", "2b", 0.3333, 0.6667, 0.3768]], "starting_structure": "a calculated one from the Materials Project"}, "the_guest's_place_in_r²SCAN_as_fractions_of_the_cell": [0.333, 0.666, 0.992], "nearby_atoms_in_r²SCAN_in_Å_from_the_guest_with_x_along_a_and_y_in_the_plane_of_a_and_b": [["Hf", 0.0, 0.0, 0.0], ["N", 1.68, -0.96, -0.62], ["N", 0.0, 1.93, -0.62], ["N", -1.67, -0.96, -0.62], ["N", 0.0, 0.0, 2.04], ["N", 0.0, 0.0, -3.15], ["Ga", 1.63, -0.94, -2.6], ["Ga", 0.0, 1.88, -2.6], ["Ga", -1.63, -0.94, -2.6], ["Ga", -3.24, 0.01, 0.05], ["Ga", -1.62, -2.81, 0.05], ["Ga", -1.62, 2.81, 0.05], ["Ga", 1.62, -2.81, 0.05], ["Ga", 3.25, 0.01, 0.05], ["Ga", 1.63, 2.81, 0.05], ["Ga", 0.0, 1.87, 2.67], ["Ga", -1.62, -0.94, 2.67], ["Ga", 1.62, -0.94, 2.67]]}, "notes": {"on all the methods": ["These values are for this defect alone, spread at random, with no clusters or precipitates. The higher concentrations may be far more than the crystal can dissolve.", "A charged defect comes with free carriers or with other defects that balance its charge, and their own scattering is left out, as is any heat that carriers conduct. For a shallow dopant, the free carriers can scatter more than the dopant does.", "The charge's pull on the ions is included only within the supercell. In 16 tests in r²SCAN, carrying it on to 11 Å by Coulomb's law typically raised the added resistivity by about 10% (from −4 to +21%), so it's probably a little low here, unless other charges screen that pull. The rates at the lowest frequencies typically rose by half, and at most nearly threefold, while some others fell. In 56 more tests it moved the lowest resonance by over 10% in about a tenth, and at most by a factor of two.", "Spin–orbit coupling is left out.", "In r²SCAN, the added resistivity at 1e20 per cm³ changes by 1.6% without the finest mesh of wavevectors, by relaxation times, and by 0.51% if the second neighbours' own force constants come from the strain alone.", "In the small supercell, one k-point leaves a force of up to 0.13 eV/Å in r²SCAN on the structure that was relaxed with several. So the defect feels its periodic images strongly there, and the other methods' differences from r²SCAN are less sure.", "The pure crystal's own force constants and scattering rates were calculated once beforehand, in 599 core-hours, which the runs below leave out.", "VASP prints its BRMIX warning once in a charged cell's first, rough run, since that starts from neutral atoms' density. That one is harmless."]}, "run_times": ["r²SCAN relaxation in VASP, 2 runs (72 to 192 atoms): 1,360 to 2,135 s each on 32 vCPUs (Intel Xeon).", "r²SCAN relaxation in VASP (72 atoms): 146 s on 16 vCPUs (AMD EPYC).", "r²SCAN force constants in VASP, 2 runs (72 atoms): 1,622 to 1,626 s each on 16 vCPUs (AMD EPYC, Intel Xeon).", "the change in the force constants, and the supercell's stability, 4 runs: 1 to 3 s each on 4 vCPUs (AMD EPYC, Intel Xeon).", "r²SCAN force constants in VASP, 3 runs (192 atoms): 2,590 to 4,974 s each on 32 vCPUs (AMD EPYC, Intel Xeon).", "the T-matrix, and the Boltzmann equation in phono3py, 3 runs: 174 to 314 s each on 16 vCPUs (AMD EPYC, Intel Xeon).", "the scattering's phase shifts, for any resonances, 3 runs: 60 to 73 s each on 16 vCPUs (AMD EPYC, Intel Xeon).", "HSE06 relaxation in VASP (72 atoms): 478 s on 32 vCPUs (AMD EPYC).", "HSE06 force constants in VASP, 3 runs (72 atoms): 1,521 to 1,979 s each on 32 vCPUs (AMD EPYC).", "PBEsol relaxation in VASP (72 atoms): 119 s on 16 vCPUs (AMD EPYC).", "PBEsol force constants in VASP (72 atoms): 940 s on 16 vCPUs (AMD EPYC)."]}